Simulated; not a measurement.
{"formula": "Co2RuIr2", "space_group": "P-3m1", "property": "relaxed structure and formation energy", "method": {"name": "r²SCAN", "program": "dft", "known_error": "On magnetic metals in our tests, it missed measured formation enthalpies by 0.08 eV per atom and volumes by 2% on average. Its competing phases and elements may have used any of our builds. Put on one zero, their energies agreed within 0.13 meV per atom in nine of ten, but about one magnetic run in fifty ended in another state."}, "notes": ["A learned potential took the relaxation's first steps, and DFT finished it. No distortion of lower symmetry was looked for, except any that an order of spins or orbitals brings, so the crystal may be unstable against one.", "The values with spin–orbit coupling rest on a further run, with no atom moved and the spins started along c. All the others leave it out.", "The hull is built from a list of measured and predicted phases of these elements, in the same method. Most of those were relaxed by a learned potential and then loosely by DFT, which in a few left the potential's cell as it was.", "In our tests the cohesive energies of 22 transition metals missed by 0.4 eV per atom on average, and a compound carries its elements' errors in proportion.", "The states at the Fermi level are averaged over about 0.1 eV.", "The formation energy is relative to ferromagnetic fcc Co (lower in r²SCAN than its usual form), hcp Ru and fcc Ir.", "Our list of phases has no other structure of this formula, so none was compared.", "r²SCAN puts the magnetic metals Cr, Fe and Co too low in energy beside many of their compounds, so one that has been made can seem unstable, most of all where that element is among its competing phases. In our tests, the formation energies of CoSb, Co₂P, Zr₂Co, HfCo₂, FeGe, FeSi and Cr₃Si lay about 0.1 to 0.2 eV per atom above measured ones, but those of Pt's alloys with Cr or Fe (CrPt₃, FePt, FePt₃ and Fe₃Pt) lay about as far below.", "r²SCAN can give a metal moments that are too large, or that the real one lacks, and can choose the wrong order."], "caution": "Some of these results are doubtful; see the notes after them.", "structure": {"cell": {"a": 2.661, "c": 10.542}, "sites": [["Co", "2d", "1/3", "2/3", 0.4113], ["Ru", "1a", 0, 0, 0], ["Ir", "2d", "1/3", "2/3", 0.7913]], "relaxed_in": "r²SCAN", "before_relaxation": {"source": "a calculated one from the Alexandria database", "space_group": "P-3m1", "cell": {"a": 2.682, "c": 10.583}, "sites": [["Co", "2d", "1/3", "2/3", 0.4109], ["Ru", "1a", 0, 0, 0], ["Ir", "2d", "1/3", "2/3", 0.7899]]}}, "values": {"formation_energy_eV_per_atom": 0.035, "energy_above_hull_meV_per_atom": 62, "cohesive_energy_eV_per_atom": 5.96, "band_gap_eV": 0.0, "states_at_fermi_level_per_eV_per_atom": 0.83, "unenhanced_sommerfeld_coefficient_mJ_per_K2_per_mol_of_atoms": 1.95, "density_g_per_cm3": 15.5, "volume_Å3_per_atom": 12.93, "magnetic_order": "antiferromagnetic", "kind_of_order_is_decided_in_this_method": false, "net_moment_μB_per_formula_unit": 0.0, "formation_energy_with_spin_orbit_eV_per_atom": 0.028, "band_gap_with_spin_orbit_eV": 0.0, "states_at_fermi_level_with_spin_orbit_per_eV_per_atom": 0.81, "dimensions_of_bonding": 3, "is_polar": false, "nearest_neighbours_Å": {"Co–Co": 2.42, "Co–Ir": 2.63, "Ru–Ru": 2.66}, "neighbours": {"Co": "9 Co (3 at 2.42 and 6 at 2.66 Å) and 3 Ir at 2.63 Å [anticuboctahedron]", "Ru": "6 Ru at 2.66 Å and 6 Ir at 2.68 Å [cuboctahedron]", "Ir": "3 Co at 2.63 Å, 6 Ir at 2.66 Å and 3 Ru at 2.68 Å [cuboctahedron]"}, "lowest_mixture_of_other_formulas": [{"formula": "Co", "share_of_atoms": 0.4}, {"formula": "RuIr5", "space_group": "Cmmm", "share_of_atoms": 0.3, "formation_energy_eV_per_atom": -0.038, "structure_is_from": "Alexandria"}, {"formula": "RuIr", "space_group": "Pmma", "share_of_atoms": 0.3, "formation_energy_eV_per_atom": -0.052, "structure_is_from": "our own calculations"}], "energy_above_that_mixture_meV_per_atom": 62}, "notes_on_the_results": {"notes": ["The magnetic order is undecided, since the lowest states are too close to rank with confidence."]}, "run_times": {"relaxation_and_ground_state": ["The learned potential PET-OMat, first guess at the structure, which DFT may not use (5 atoms): 8 s on 4 vCPUs (AMD EPYC).", "r²SCAN single point, 10 runs: from 8 s (5 atoms, 900 k-points, light settings) to 32 s (5 atoms, 1,805 k-points, spin-polarised) on 4 vCPUs (AMD EPYC), summing to 3.0 min.", "r²SCAN single point, 9 runs (spin-polarised): from 17 s (10 atoms, 900 k-points) to 38 s (10 atoms, 648 k-points) on 16 vCPUs (AMD EPYC), summing to 3.8 min.", "r²SCAN relaxation, 6 runs (spin-polarised): from 12 s (5 atoms, 784 k-points, 5 steps) to 46 s (10 atoms, 648 k-points, 5 steps) on 16 vCPUs (AMD EPYC), summing to 2.2 min.", "r²SCAN single point with band energies (10 atoms, 900 k-points, bands at 222 k-points, spin-polarised): 26 s on 16 vCPUs (AMD EPYC).", "r²SCAN single point with density of states (10 atoms, 144 k-points, 1,152-point k-mesh for the density of states, spin-polarised): 14 s on 16 vCPUs (AMD EPYC).", "r²SCAN+SOC single point with density of states (10 atoms, 144 k-points, 1,152-point k-mesh for the density of states): 32 s on 16 vCPUs (AMD EPYC).", "Together these used 2.1 vCPU-hours."]}}